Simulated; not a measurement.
{"formula": "Ba2CaBi2", "space_group": "Cmc2_1", "property": "Bader charges", "method": {"name": "r²SCAN+rVV10, with Bader's analysis of the density", "program": "our DFT code", "known_error": "In our tests on over 100 crystals, our DFT code's and VASP's mean charges of an element differed by 0.01 e in the median, and by about 0.3 e at most, in perchlorates, where our DFT code's match a calculation with all the electrons."}, "notes": ["Sites are numbered by element in the order of the structure's list, and are given only where an element's atoms differ by 0.05 e or more.", "A Bader charge is not an oxidation state: in a salt it's usually smaller, and in an alloy it also counts how the atoms share the space.", "Our own script averages the atoms' charges, and gives any maximum of the density on a bond between two like atoms of a non-metal or metalloid to those atoms.", "The values leave out spin–orbit coupling.", "The remaining notes are on the crystal's structure and ground state.", "Without spin–orbit coupling, the gap in r²SCAN+rVV10 of a compound of Pb, Bi or Po can be far wider than the real one, as it is in PbTe and Bi₂Te₃.", "With spin–orbit coupling a gap in r²SCAN+rVV10 is usually too narrow, so it needn't be nearer the real one than the gap without."], "structure": {"cell": {"a": 5.169, "b": 19.292, "c": 8.694}, "sites": [["Ba", "4a", 0, 0.0361, 0], ["Ba", "4a", 0, 0.2018, 0.3338], ["Ca", "4a", 0, 0.404, 0.1521], ["Bi", "4a", 0, 0.1762, 0.7428], ["Bi", "4a", 0, 0.438, 0.7903]], "relaxed_in": "r²SCAN+rVV10", "starting_structure": "a calculated one from the Alexandria database"}, "values": {"mean_charges_e": {"Ba": 1.28, "Ca": 1.34, "Bi": -1.95}, "charges_of_unlike_sites_e": {"Ba1": 1.23, "Ba2": 1.32}, "mean_basin_volumes_Å3": {"Ba": 33.5, "Ca": 17.1, "Bi": 66.3}}, "ground_state": {"method": "r²SCAN+rVV10", "program": "our DFT code", "energy_above_hull_meV_per_atom": 1, "magnetic_order": "none"}, "run_times": {"this_property": ["Our DFT code, r²SCAN+rVV10 single point with Bader charges (10 atoms, 120 k-points): 40 s on 4 vCPUs (AMD EPYC)."]}}